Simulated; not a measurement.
{"series": "A free film of polar orthorhombic (Pca2₁) HfO2 with (010) faces, at its crystal's own lattice, with 2 × (O replaced by 2 F) on each face of the cell", "what_changes": "the thickness", "about": "These values are gathered from the members' own records, and the series may have further members that aren't given here. A pair of members is compared in the methods that have both. The methods disagree on it if two put it in opposite orders, each by more than any stated margin, and it's otherwise too close to tell if one is within that margin. Signs are counted likewise. A percentage is null where the mean size is within the margin. Agreement between methods doesn't show that they're right.", "quantities": [{"quantity": "the mean surface energy of its two faces, against free HF and H2O at 0 K, in J/m²", "methods_and_checks": ["Single points, in VASP unless another code is named, on r²SCAN+rVV10 structures that the learned potential PET-MAD searched, at 0 K with static nuclei. One-shot HSE06 is HSE06's energy and levels on r²SCAN+rVV10's orbitals, without self-consistency. It hasn't been checked against measurements. A search with twice the effort, from another seed, found a lower form, by over 0.02 J/m², in 3 of 34 films with an ending or moved ions that keep their phase. The largest gain was 0.09 J/m², or 8% of their mean surface energy. The records give the forms so found, but a film with no such start may have missed as much."], "members": [{"member": "2 layers", "note": "A film that we count as having left this phase is 0.13 J/m² lower in r²SCAN+rVV10. Any faces with which it leaves its phase are passed over, so its faces needn't be those that it has at other thicknesses. It lies on another cut of the crystal than the one that breaks the fewest bonds, on which it ended higher or left its phase. Like films may lie on either cut, and a difference between them can be mainly due to that. The bare film that its change counts from lies on another cut of the crystal, so that change includes rearranging the film from one cut to the other. The bare film that its change counts from is only metastable, 0.49 J/m² over one that has left the phase, in r²SCAN+rVV10. It's so thin that its middle lacks one of the crystal's sorts of anion, so our marks don't show whether it keeps the crystal's polarisation, and no shift is given.", "r²SCAN+rVV10": -1.323, "r²SCAN": -1.459, "PBEsol": -1.204, "LDA": -1.362, "one-shot HSE06": -1.298, "HSE06": -1.3}, {"member": "4 layers", "note": "It lies on another cut of the crystal than the one that breaks the fewest bonds, on which it ended higher or left its phase. Like films may lie on either cut, and a difference between them can be mainly due to that. The bare film that its change counts from lies on another cut of the crystal, so that change includes rearranging the film from one cut to the other. The bare film that its change counts from is only metastable, 0.41 J/m² over one that has left the phase, in r²SCAN+rVV10.", "r²SCAN+rVV10": -1.324, "r²SCAN": -1.474, "PBEsol": -1.219, "LDA": -1.379, "one-shot HSE06": -1.315, "HSE06": -1.318}, {"member": "6 layers", "note": "It lies on another cut of the crystal than the one that breaks the fewest bonds, on which it ended higher or left its phase. Like films may lie on either cut, and a difference between them can be mainly due to that. The bare film that its change counts from lies on another cut of the crystal, so that change includes rearranging the film from one cut to the other. The bare film that its change counts from is only metastable, 0.44 J/m² over one that has left the phase, in r²SCAN+rVV10.", "r²SCAN+rVV10": -1.321, "r²SCAN": -1.474, "PBEsol": -1.219, "LDA": -1.381, "one-shot HSE06": -1.316, "HSE06": -1.318}, {"member": "8 layers", "note": "It lies on another cut of the crystal than the one that breaks the fewest bonds, on which it ended higher or left its phase. Like films may lie on either cut, and a difference between them can be mainly due to that. The bare film that its change counts from lies on another cut of the crystal, so that change includes rearranging the film from one cut to the other. The bare film that its change counts from is only metastable, 0.14 J/m² over one that has left the phase, in r²SCAN+rVV10.", "r²SCAN+rVV10": -1.321, "r²SCAN": -1.475, "PBEsol": -1.221, "LDA": -1.383, "one-shot HSE06": -1.317, "HSE06": -1.32}], "agreement": {"margin": 0.02, "all methods": {"on_each_member's_sign": {"agree": 4, "disagree": 0}, "on_each_pair's_order": {"agree": 0, "disagree": 0, "too_close_to_tell": 6}}, "r²SCAN against r²SCAN+rVV10": {"on_each_member's_sign": {"agree": 4, "disagree": 0}, "on_each_pair's_order": {"agree": 0, "disagree": 0, "too_close_to_tell": 6}, "mean_difference": -0.148, "mean_absolute_difference_as_percent_of_the_mean_size": 11.2, "mean_absolute_difference_in_changes_between_members_as_percent_of_their_mean_size": null}, "PBEsol against r²SCAN+rVV10": {"on_each_member's_sign": {"agree": 4, "disagree": 0}, "on_each_pair's_order": {"agree": 0, "disagree": 0, "too_close_to_tell": 6}, "mean_difference": 0.106, "mean_absolute_difference_as_percent_of_the_mean_size": 8.1, "mean_absolute_difference_in_changes_between_members_as_percent_of_their_mean_size": null}, "LDA against r²SCAN+rVV10": {"on_each_member's_sign": {"agree": 4, "disagree": 0}, "on_each_pair's_order": {"agree": 0, "disagree": 0, "too_close_to_tell": 6}, "mean_difference": -0.054, "mean_absolute_difference_as_percent_of_the_mean_size": 4.1, "mean_absolute_difference_in_changes_between_members_as_percent_of_their_mean_size": null}, "one-shot HSE06 against r²SCAN+rVV10": {"on_each_member's_sign": {"agree": 4, "disagree": 0}, "on_each_pair's_order": {"agree": 0, "disagree": 0, "too_close_to_tell": 6}, "mean_difference": 0.0107, "mean_absolute_difference_as_percent_of_the_mean_size": 0.8, "mean_absolute_difference_in_changes_between_members_as_percent_of_their_mean_size": null}, "HSE06 against r²SCAN+rVV10": {"on_each_member's_sign": {"agree": 4, "disagree": 0}, "on_each_pair's_order": {"agree": 0, "disagree": 0, "too_close_to_tell": 6}, "mean_difference": 0.00825, "mean_absolute_difference_as_percent_of_the_mean_size": 0.6, "mean_absolute_difference_in_changes_between_members_as_percent_of_their_mean_size": null}}}, {"quantity": "the film's energy over the compound's usual crystal, against free HF and H2O at 0 K, in meV per cation", "methods_and_checks": ["Single points, in VASP unless another code is named, on r²SCAN+rVV10 structures that the learned potential PET-MAD searched, at 0 K with static nuclei. One-shot HSE06 is HSE06's energy and levels on r²SCAN+rVV10's orbitals, without self-consistency. It hasn't been checked against measurements. A search with twice the effort, from another seed, found a lower form, by over 0.02 J/m², in 3 of 34 films with an ending or moved ions that keep their phase. The largest gain was 0.09 J/m², or 8% of their mean surface energy. The records give the forms so found, but a film with no such start may have missed as much."], "members": [{"member": "2 layers", "note": "A film that we count as having left this phase is 0.13 J/m² lower in r²SCAN+rVV10. Any faces with which it leaves its phase are passed over, so its faces needn't be those that it has at other thicknesses. It lies on another cut of the crystal than the one that breaks the fewest bonds, on which it ended higher or left its phase. Like films may lie on either cut, and a difference between them can be mainly due to that. The bare film that its change counts from lies on another cut of the crystal, so that change includes rearranging the film from one cut to the other. The bare film that its change counts from is only metastable, 0.49 J/m² over one that has left the phase, in r²SCAN+rVV10. It's so thin that its middle lacks one of the crystal's sorts of anion, so our marks don't show whether it keeps the crystal's polarisation, and no shift is given.", "r²SCAN+rVV10": -1042.2, "r²SCAN": -1136.8, "PBEsol": -929.3, "LDA": -1070.3, "one-shot HSE06": -994.4, "HSE06": -995.5}, {"member": "4 layers", "note": "It lies on another cut of the crystal than the one that breaks the fewest bonds, on which it ended higher or left its phase. Like films may lie on either cut, and a difference between them can be mainly due to that. The bare film that its change counts from lies on another cut of the crystal, so that change includes rearranging the film from one cut to the other. The bare film that its change counts from is only metastable, 0.41 J/m² over one that has left the phase, in r²SCAN+rVV10.", "r²SCAN+rVV10": -498.9, "r²SCAN": -543.9, "PBEsol": -440.7, "LDA": -517.7, "one-shot HSE06": -468.3, "HSE06": -468.8}, {"member": "6 layers", "note": "It lies on another cut of the crystal than the one that breaks the fewest bonds, on which it ended higher or left its phase. Like films may lie on either cut, and a difference between them can be mainly due to that. The bare film that its change counts from lies on another cut of the crystal, so that change includes rearranging the film from one cut to the other. The bare film that its change counts from is only metastable, 0.44 J/m² over one that has left the phase, in r²SCAN+rVV10.", "r²SCAN+rVV10": -317.0, "r²SCAN": -342.0, "PBEsol": -273.9, "LDA": -329.6, "one-shot HSE06": -288.4, "HSE06": -288.5}, {"member": "8 layers", "note": "It lies on another cut of the crystal than the one that breaks the fewest bonds, on which it ended higher or left its phase. Like films may lie on either cut, and a difference between them can be mainly due to that. The bare film that its change counts from lies on another cut of the crystal, so that change includes rearranging the film from one cut to the other. The bare film that its change counts from is only metastable, 0.14 J/m² over one that has left the phase, in r²SCAN+rVV10.", "r²SCAN+rVV10": -226.6, "r²SCAN": -241.3, "PBEsol": -190.7, "LDA": -235.5, "one-shot HSE06": -198.7, "HSE06": -198.6}], "agreement": {"margin": 3.0, "all methods": {"on_each_member's_sign": {"agree": 4, "disagree": 0}, "on_each_pair's_order": {"agree": 6, "disagree": 0}}, "r²SCAN against r²SCAN+rVV10": {"on_each_member's_sign": {"agree": 4, "disagree": 0}, "on_each_pair's_order": {"agree": 6, "disagree": 0}, "mean_difference": -44.8, "mean_absolute_difference_as_percent_of_the_mean_size": 8.6, "mean_absolute_difference_in_changes_between_members_as_percent_of_their_mean_size": 9.9}, "PBEsol against r²SCAN+rVV10": {"on_each_member's_sign": {"agree": 4, "disagree": 0}, "on_each_pair's_order": {"agree": 6, "disagree": 0}, "mean_difference": 62.5, "mean_absolute_difference_as_percent_of_the_mean_size": 12.0, "mean_absolute_difference_in_changes_between_members_as_percent_of_their_mean_size": 9.4}, "LDA against r²SCAN+rVV10": {"on_each_member's_sign": {"agree": 4, "disagree": 0}, "on_each_pair's_order": {"agree": 6, "disagree": 0}, "mean_difference": -17.1, "mean_absolute_difference_as_percent_of_the_mean_size": 3.3, "mean_absolute_difference_in_changes_between_members_as_percent_of_their_mean_size": 2.4}, "one-shot HSE06 against r²SCAN+rVV10": {"on_each_member's_sign": {"agree": 4, "disagree": 0}, "on_each_pair's_order": {"agree": 6, "disagree": 0}, "mean_difference": 33.7, "mean_absolute_difference_as_percent_of_the_mean_size": 6.5, "mean_absolute_difference_in_changes_between_members_as_percent_of_their_mean_size": 2.3}, "HSE06 against r²SCAN+rVV10": {"on_each_member's_sign": {"agree": 4, "disagree": 0}, "on_each_pair's_order": {"agree": 6, "disagree": 0}, "mean_difference": 33.3, "mean_absolute_difference_as_percent_of_the_mean_size": 6.4, "mean_absolute_difference_in_changes_between_members_as_percent_of_their_mean_size": 2.2}}}, {"quantity": "the film's gap, in eV", "methods_and_checks": ["Single points, in VASP unless another code is named, on r²SCAN+rVV10 structures that the learned potential PET-MAD searched, at 0 K with static nuclei. One-shot HSE06 is HSE06's energy and levels on r²SCAN+rVV10's orbitals, without self-consistency. The crystals' ionisation energies in HSE06, one-shot or self-consistent, against 9 from photoemission on oxides and GaN: 7% off on average (our mark is 10%), and 3 are too large in size; the changes between them are 71% off (mark 50%), and 24 of 27 go the right way. This missed our marks. A search with twice the effort, from another seed, found a lower form, by over 0.02 J/m², in 3 of 34 films with an ending or moved ions that keep their phase. The largest gain was 0.09 J/m², or 8% of their mean surface energy. The records give the forms so found, but a film with no such start may have missed as much. One-shot gaps are wider than self-consistent ones by 10% in TiO2, 32% in CeO2, and within 5% of them in our other compounds that had both."], "members": [{"member": "2 layers", "note": "A film that we count as having left this phase is 0.13 J/m² lower in r²SCAN+rVV10. Any faces with which it leaves its phase are passed over, so its faces needn't be those that it has at other thicknesses. It lies on another cut of the crystal than the one that breaks the fewest bonds, on which it ended higher or left its phase. Like films may lie on either cut, and a difference between them can be mainly due to that. The bare film that its change counts from lies on another cut of the crystal, so that change includes rearranging the film from one cut to the other. The bare film that its change counts from is only metastable, 0.49 J/m² over one that has left the phase, in r²SCAN+rVV10. It's so thin that its middle lacks one of the crystal's sorts of anion, so our marks don't show whether it keeps the crystal's polarisation, and no shift is given.", "r²SCAN+rVV10": 5.37, "one-shot HSE06": 6.76, "HSE06": 6.65}, {"member": "4 layers", "note": "It lies on another cut of the crystal than the one that breaks the fewest bonds, on which it ended higher or left its phase. Like films may lie on either cut, and a difference between them can be mainly due to that. The bare film that its change counts from lies on another cut of the crystal, so that change includes rearranging the film from one cut to the other. The bare film that its change counts from is only metastable, 0.41 J/m² over one that has left the phase, in r²SCAN+rVV10.", "r²SCAN+rVV10": 5.15, "one-shot HSE06": 6.45, "HSE06": 6.36}, {"member": "6 layers", "note": "It lies on another cut of the crystal than the one that breaks the fewest bonds, on which it ended higher or left its phase. Like films may lie on either cut, and a difference between them can be mainly due to that. The bare film that its change counts from lies on another cut of the crystal, so that change includes rearranging the film from one cut to the other. The bare film that its change counts from is only metastable, 0.44 J/m² over one that has left the phase, in r²SCAN+rVV10.", "r²SCAN+rVV10": 5.07, "one-shot HSE06": 6.35, "HSE06": 6.25}, {"member": "8 layers", "note": "It lies on another cut of the crystal than the one that breaks the fewest bonds, on which it ended higher or left its phase. Like films may lie on either cut, and a difference between them can be mainly due to that. The bare film that its change counts from lies on another cut of the crystal, so that change includes rearranging the film from one cut to the other. The bare film that its change counts from is only metastable, 0.14 J/m² over one that has left the phase, in r²SCAN+rVV10.", "r²SCAN+rVV10": 5.04, "one-shot HSE06": 6.31, "HSE06": 6.22}], "agreement": {"margin": 0.05, "all methods": {"on_each_member's_sign": {"agree": 4, "disagree": 0}, "on_each_pair's_order": {"agree": 5, "disagree": 0, "too_close_to_tell": 1}}, "one-shot HSE06 against r²SCAN+rVV10": {"on_each_member's_sign": {"agree": 4, "disagree": 0}, "on_each_pair's_order": {"agree": 5, "disagree": 0, "too_close_to_tell": 1}, "mean_difference": 1.31, "mean_absolute_difference_as_percent_of_the_mean_size": 25.4, "mean_absolute_difference_in_changes_between_members_as_percent_of_their_mean_size": 35.5}, "HSE06 against r²SCAN+rVV10": {"on_each_member's_sign": {"agree": 4, "disagree": 0}, "on_each_pair's_order": {"agree": 5, "disagree": 0, "too_close_to_tell": 1}, "mean_difference": 1.21, "mean_absolute_difference_as_percent_of_the_mean_size": 23.5, "mean_absolute_difference_in_changes_between_members_as_percent_of_their_mean_size": 30.8}}}, {"quantity": "the crystal's ionisation energy through the film's faces, as their mean, in eV", "methods_and_checks": ["Single points, in VASP unless another code is named, on r²SCAN+rVV10 structures that the learned potential PET-MAD searched, at 0 K with static nuclei. One-shot HSE06 is HSE06's energy and levels on r²SCAN+rVV10's orbitals, without self-consistency. The crystals' ionisation energies in HSE06, one-shot or self-consistent, against 9 from photoemission on oxides and GaN: 7% off on average (our mark is 10%), and 3 are too large in size; the changes between them are 71% off (mark 50%), and 24 of 27 go the right way. This missed our marks. A search with twice the effort, from another seed, found a lower form, by over 0.02 J/m², in 3 of 34 films with an ending or moved ions that keep their phase. The largest gain was 0.09 J/m², or 8% of their mean surface energy. The records give the forms so found, but a film with no such start may have missed as much. One-shot gaps are wider than self-consistent ones by 10% in TiO2, 32% in CeO2, and within 5% of them in our other compounds that had both."], "members": [{"member": "2 layers", "note": "A film that we count as having left this phase is 0.13 J/m² lower in r²SCAN+rVV10. Any faces with which it leaves its phase are passed over, so its faces needn't be those that it has at other thicknesses. It lies on another cut of the crystal than the one that breaks the fewest bonds, on which it ended higher or left its phase. Like films may lie on either cut, and a difference between them can be mainly due to that. The bare film that its change counts from lies on another cut of the crystal, so that change includes rearranging the film from one cut to the other. The bare film that its change counts from is only metastable, 0.49 J/m² over one that has left the phase, in r²SCAN+rVV10. It's so thin that its middle lacks one of the crystal's sorts of anion, so our marks don't show whether it keeps the crystal's polarisation, and no shift is given.", "r²SCAN+rVV10": 8.56, "one-shot HSE06": 9.31, "HSE06": 9.38}, {"member": "4 layers", "note": "It lies on another cut of the crystal than the one that breaks the fewest bonds, on which it ended higher or left its phase. Like films may lie on either cut, and a difference between them can be mainly due to that. The bare film that its change counts from lies on another cut of the crystal, so that change includes rearranging the film from one cut to the other. The bare film that its change counts from is only metastable, 0.41 J/m² over one that has left the phase, in r²SCAN+rVV10.", "r²SCAN+rVV10": 8.12, "one-shot HSE06": 8.88, "HSE06": 8.94}, {"member": "6 layers", "note": "It lies on another cut of the crystal than the one that breaks the fewest bonds, on which it ended higher or left its phase. Like films may lie on either cut, and a difference between them can be mainly due to that. The bare film that its change counts from lies on another cut of the crystal, so that change includes rearranging the film from one cut to the other. The bare film that its change counts from is only metastable, 0.44 J/m² over one that has left the phase, in r²SCAN+rVV10.", "r²SCAN+rVV10": 8.05, "one-shot HSE06": 8.8, "HSE06": 8.86}, {"member": "8 layers", "note": "It lies on another cut of the crystal than the one that breaks the fewest bonds, on which it ended higher or left its phase. Like films may lie on either cut, and a difference between them can be mainly due to that. The bare film that its change counts from lies on another cut of the crystal, so that change includes rearranging the film from one cut to the other. The bare film that its change counts from is only metastable, 0.14 J/m² over one that has left the phase, in r²SCAN+rVV10.", "r²SCAN+rVV10": 8.04, "one-shot HSE06": 8.79, "HSE06": 8.85}], "agreement": {"margin": 0.05, "all methods": {"on_each_member's_sign": {"agree": 4, "disagree": 0}, "on_each_pair's_order": {"agree": 5, "disagree": 0, "too_close_to_tell": 1}}, "one-shot HSE06 against r²SCAN+rVV10": {"on_each_member's_sign": {"agree": 4, "disagree": 0}, "on_each_pair's_order": {"agree": 5, "disagree": 0, "too_close_to_tell": 1}, "mean_difference": 0.753, "mean_absolute_difference_as_percent_of_the_mean_size": 9.2, "mean_absolute_difference_in_changes_between_members_as_percent_of_their_mean_size": 1.8}, "HSE06 against r²SCAN+rVV10": {"on_each_member's_sign": {"agree": 4, "disagree": 0}, "on_each_pair's_order": {"agree": 5, "disagree": 0, "too_close_to_tell": 1}, "mean_difference": 0.815, "mean_absolute_difference_as_percent_of_the_mean_size": 9.9, "mean_absolute_difference_in_changes_between_members_as_percent_of_their_mean_size": 2.5}}}, {"quantity": "the energy of the change from the bare film, against free HF and H2O at 0 K, in eV for each (O replaced by 2 F)", "methods_and_checks": ["Single points, in VASP unless another code is named, on r²SCAN+rVV10 structures that the learned potential PET-MAD searched, at 0 K with static nuclei. One-shot HSE06 is HSE06's energy and levels on r²SCAN+rVV10's orbitals, without self-consistency. It hasn't been checked against measurements. A search with twice the effort, from another seed, found a lower form, by over 0.02 J/m², in 3 of 34 films with an ending or moved ions that keep their phase. The largest gain was 0.09 J/m², or 8% of their mean surface energy. The records give the forms so found, but a film with no such start may have missed as much."], "members": [{"member": "2 layers", "note": "A film that we count as having left this phase is 0.13 J/m² lower in r²SCAN+rVV10. Any faces with which it leaves its phase are passed over, so its faces needn't be those that it has at other thicknesses. It lies on another cut of the crystal than the one that breaks the fewest bonds, on which it ended higher or left its phase. Like films may lie on either cut, and a difference between them can be mainly due to that. The bare film that its change counts from lies on another cut of the crystal, so that change includes rearranging the film from one cut to the other. The bare film that its change counts from is only metastable, 0.49 J/m² over one that has left the phase, in r²SCAN+rVV10. It's so thin that its middle lacks one of the crystal's sorts of anion, so our marks don't show whether it keeps the crystal's polarisation, and no shift is given.", "r²SCAN+rVV10": -2.887, "r²SCAN": -2.805, "PBEsol": -2.462, "LDA": -2.768, "one-shot HSE06": -2.544, "HSE06": -2.541}, {"member": "4 layers", "note": "It lies on another cut of the crystal than the one that breaks the fewest bonds, on which it ended higher or left its phase. Like films may lie on either cut, and a difference between them can be mainly due to that. The bare film that its change counts from lies on another cut of the crystal, so that change includes rearranging the film from one cut to the other. The bare film that its change counts from is only metastable, 0.41 J/m² over one that has left the phase, in r²SCAN+rVV10.", "r²SCAN+rVV10": -2.987, "r²SCAN": -2.907, "PBEsol": -2.563, "LDA": -2.871, "one-shot HSE06": -2.655, "HSE06": -2.653}, {"member": "6 layers", "note": "It lies on another cut of the crystal than the one that breaks the fewest bonds, on which it ended higher or left its phase. Like films may lie on either cut, and a difference between them can be mainly due to that. The bare film that its change counts from lies on another cut of the crystal, so that change includes rearranging the film from one cut to the other. The bare film that its change counts from is only metastable, 0.44 J/m² over one that has left the phase, in r²SCAN+rVV10.", "r²SCAN+rVV10": -2.999, "r²SCAN": -2.92, "PBEsol": -2.575, "LDA": -2.885, "one-shot HSE06": -2.669, "HSE06": -2.667}, {"member": "8 layers", "note": "It lies on another cut of the crystal than the one that breaks the fewest bonds, on which it ended higher or left its phase. Like films may lie on either cut, and a difference between them can be mainly due to that. The bare film that its change counts from lies on another cut of the crystal, so that change includes rearranging the film from one cut to the other. The bare film that its change counts from is only metastable, 0.14 J/m² over one that has left the phase, in r²SCAN+rVV10.", "r²SCAN+rVV10": -2.999, "r²SCAN": -2.92, "PBEsol": -2.576, "LDA": -2.888, "one-shot HSE06": -2.67, "HSE06": -2.667}], "agreement": {"margin": 0.03, "all methods": {"on_each_member's_sign": {"agree": 4, "disagree": 0}, "on_each_pair's_order": {"agree": 3, "disagree": 0, "too_close_to_tell": 3}}, "r²SCAN against r²SCAN+rVV10": {"on_each_member's_sign": {"agree": 4, "disagree": 0}, "on_each_pair's_order": {"agree": 3, "disagree": 0, "too_close_to_tell": 3}, "mean_difference": 0.08, "mean_absolute_difference_as_percent_of_the_mean_size": 2.7, "mean_absolute_difference_in_changes_between_members_as_percent_of_their_mean_size": 2.9}, "PBEsol against r²SCAN+rVV10": {"on_each_member's_sign": {"agree": 4, "disagree": 0}, "on_each_pair's_order": {"agree": 3, "disagree": 0, "too_close_to_tell": 3}, "mean_difference": 0.424, "mean_absolute_difference_as_percent_of_the_mean_size": 14.3, "mean_absolute_difference_in_changes_between_members_as_percent_of_their_mean_size": 1.7}, "LDA against r²SCAN+rVV10": {"on_each_member's_sign": {"agree": 4, "disagree": 0}, "on_each_pair's_order": {"agree": 3, "disagree": 0, "too_close_to_tell": 3}, "mean_difference": 0.115, "mean_absolute_difference_as_percent_of_the_mean_size": 3.9, "mean_absolute_difference_in_changes_between_members_as_percent_of_their_mean_size": 7.5}, "one-shot HSE06 against r²SCAN+rVV10": {"on_each_member's_sign": {"agree": 4, "disagree": 0}, "on_each_pair's_order": {"agree": 3, "disagree": 0, "too_close_to_tell": 3}, "mean_difference": 0.334, "mean_absolute_difference_as_percent_of_the_mean_size": 11.2, "mean_absolute_difference_in_changes_between_members_as_percent_of_their_mean_size": 12.6}, "HSE06 against r²SCAN+rVV10": {"on_each_member's_sign": {"agree": 4, "disagree": 0}, "on_each_pair's_order": {"agree": 3, "disagree": 0, "too_close_to_tell": 3}, "mean_difference": 0.336, "mean_absolute_difference_as_percent_of_the_mean_size": 11.3, "mean_absolute_difference_in_changes_between_members_as_percent_of_their_mean_size": 12.6}}}, {"quantity": "the mean surface stress, in N/m", "methods_and_checks": ["Single points, in VASP unless another code is named, on r²SCAN+rVV10 structures that the learned potential PET-MAD searched, at 0 K with static nuclei. One-shot HSE06 is HSE06's energy and levels on r²SCAN+rVV10's orbitals, without self-consistency. It hasn't been checked against measurements. A search with twice the effort, from another seed, found a lower form, by over 0.02 J/m², in 3 of 34 films with an ending or moved ions that keep their phase. The largest gain was 0.09 J/m², or 8% of their mean surface energy. The records give the forms so found, but a film with no such start may have missed as much."], "members": [{"member": "2 layers", "note": "A film that we count as having left this phase is 0.13 J/m² lower in r²SCAN+rVV10. Any faces with which it leaves its phase are passed over, so its faces needn't be those that it has at other thicknesses. It lies on another cut of the crystal than the one that breaks the fewest bonds, on which it ended higher or left its phase. Like films may lie on either cut, and a difference between them can be mainly due to that. The bare film that its change counts from lies on another cut of the crystal, so that change includes rearranging the film from one cut to the other. The bare film that its change counts from is only metastable, 0.49 J/m² over one that has left the phase, in r²SCAN+rVV10. It's so thin that its middle lacks one of the crystal's sorts of anion, so our marks don't show whether it keeps the crystal's polarisation, and no shift is given.", "r²SCAN+rVV10": 0.86}, {"member": "4 layers", "note": "It lies on another cut of the crystal than the one that breaks the fewest bonds, on which it ended higher or left its phase. Like films may lie on either cut, and a difference between them can be mainly due to that. The bare film that its change counts from lies on another cut of the crystal, so that change includes rearranging the film from one cut to the other. The bare film that its change counts from is only metastable, 0.41 J/m² over one that has left the phase, in r²SCAN+rVV10.", "r²SCAN+rVV10": 0.66}, {"member": "6 layers", "note": "It lies on another cut of the crystal than the one that breaks the fewest bonds, on which it ended higher or left its phase. Like films may lie on either cut, and a difference between them can be mainly due to that. The bare film that its change counts from lies on another cut of the crystal, so that change includes rearranging the film from one cut to the other. The bare film that its change counts from is only metastable, 0.44 J/m² over one that has left the phase, in r²SCAN+rVV10.", "r²SCAN+rVV10": 0.59}, {"member": "8 layers", "note": "It lies on another cut of the crystal than the one that breaks the fewest bonds, on which it ended higher or left its phase. Like films may lie on either cut, and a difference between them can be mainly due to that. The bare film that its change counts from lies on another cut of the crystal, so that change includes rearranging the film from one cut to the other. The bare film that its change counts from is only metastable, 0.14 J/m² over one that has left the phase, in r²SCAN+rVV10.", "r²SCAN+rVV10": 0.58}]}, {"quantity": "the polar shift in the film's middle, as a percentage of the crystal's", "methods_and_checks": ["Single points, in VASP unless another code is named, on r²SCAN+rVV10 structures that the learned potential PET-MAD searched, at 0 K with static nuclei. One-shot HSE06 is HSE06's energy and levels on r²SCAN+rVV10's orbitals, without self-consistency. It hasn't been checked against measurements. A search with twice the effort, from another seed, found a lower form, by over 0.02 J/m², in 3 of 34 films with an ending or moved ions that keep their phase. The largest gain was 0.09 J/m², or 8% of their mean surface energy. The records give the forms so found, but a film with no such start may have missed as much."], "members": [{"member": "2 layers", "note": "A film that we count as having left this phase is 0.13 J/m² lower in r²SCAN+rVV10. Any faces with which it leaves its phase are passed over, so its faces needn't be those that it has at other thicknesses. It lies on another cut of the crystal than the one that breaks the fewest bonds, on which it ended higher or left its phase. Like films may lie on either cut, and a difference between them can be mainly due to that. The bare film that its change counts from lies on another cut of the crystal, so that change includes rearranging the film from one cut to the other. The bare film that its change counts from is only metastable, 0.49 J/m² over one that has left the phase, in r²SCAN+rVV10. It's so thin that its middle lacks one of the crystal's sorts of anion, so our marks don't show whether it keeps the crystal's polarisation, and no shift is given."}, {"member": "4 layers", "note": "It lies on another cut of the crystal than the one that breaks the fewest bonds, on which it ended higher or left its phase. Like films may lie on either cut, and a difference between them can be mainly due to that. The bare film that its change counts from lies on another cut of the crystal, so that change includes rearranging the film from one cut to the other. The bare film that its change counts from is only metastable, 0.41 J/m² over one that has left the phase, in r²SCAN+rVV10.", "r²SCAN+rVV10": 95.0}, {"member": "6 layers", "note": "It lies on another cut of the crystal than the one that breaks the fewest bonds, on which it ended higher or left its phase. Like films may lie on either cut, and a difference between them can be mainly due to that. The bare film that its change counts from lies on another cut of the crystal, so that change includes rearranging the film from one cut to the other. The bare film that its change counts from is only metastable, 0.44 J/m² over one that has left the phase, in r²SCAN+rVV10.", "r²SCAN+rVV10": 99.0}, {"member": "8 layers", "note": "It lies on another cut of the crystal than the one that breaks the fewest bonds, on which it ended higher or left its phase. Like films may lie on either cut, and a difference between them can be mainly due to that. The bare film that its change counts from lies on another cut of the crystal, so that change includes rearranging the film from one cut to the other. The bare film that its change counts from is only metastable, 0.14 J/m² over one that has left the phase, in r²SCAN+rVV10.", "r²SCAN+rVV10": 99.0}]}]}